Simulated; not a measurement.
{"formula": "NaLiH2", "space_group": "R-3m", "property": "Bader charges", "method": {"name": "r²SCAN, with Bader's analysis of the density", "program": "our DFT code", "known_error": "In our tests on over 100 crystals, our DFT code's and VASP's mean charges of an element differed by 0.01 e in the median, and by about 0.3 e at most, in perchlorates, where our DFT code's match a calculation with all the electrons."}, "notes": ["A Bader charge is not an oxidation state: in a salt it's usually smaller, and in an alloy it also counts how the atoms share the space.", "Our own script averages the atoms' charges, and gives any maximum of the density on a bond between two like atoms of a non-metal or metalloid to those atoms.", "The remaining notes are on the crystal's structure and ground state.", "The gap in r²SCAN is typically 20 to 30% too narrow, by our tests."], "values": {"mean_charges_e": {"Na": 0.81, "Li": 0.89, "H": -0.85}, "mean_basin_volumes_Å3": {"Na": 9.1, "Li": 3.8, "H": 15.4}}, "structure": {"cell": {"a": 3.132, "c": 15.423}, "sites": [["Na", "3a", 0, 0, 0], ["Li", "3b", 0, 0, 0.5], ["H", "6c", 0, 0, 0.2406]], "relaxed_in": "r²SCAN", "starting_structure": "a calculated one from the Alexandria database"}, "ground_state": {"method": "r²SCAN", "program": "our DFT code", "energy_above_hull_meV_per_atom": 44, "magnetic_order": "none"}, "run_times": {"this_property": ["Our DFT code, r²SCAN single point with Bader charges (4 atoms, 864 k-points): 4 s on 4 vCPUs (Intel Xeon)."]}}